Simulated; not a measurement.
{"formula": "Li3OsH7", "space_group": "Cm", "property": "phonon spectrum", "method": {"name": "harmonic phonons by finite displacements in r²SCAN", "program": "Our DFT code for the forces and phonopy 4.13 for the interpolation, with our own scripts for the force constants and sums", "known_error": "In our tests of r²SCAN, 11 of 136 crystals with a measured structure had an imaginary mode, and in 7 crystals whose lowest mode was at 20i to 73i cm⁻¹, VASP's lay within 9 cm⁻¹ of it."}, "notes": ["The force constants are from frozen waves at 16 distinct wavevectors, on a superlattice that is at least 13 Å across.", "The LO–TO splitting is from Born charges and ε∞ found by perturbation theory in our DFT code with r²SCAN.", "The optical frequencies at Γ are without the shift of the longitudinal modes.", "The zone's boundary is listed only where a wave doubles the cell.", "The dispersion's lines are in the reciprocal axes of the conventional cell, and run from Γ up to the wave that doubles the primitive cell. At ζ = 0 the longitudinal modes have their shift for that direction.", "A negative frequency is an imaginary one.", "Wavevectors q are in the reciprocal axes of the conventional cell. After ≡ comes the shortest equivalent one.", "The values leave out spin–orbit coupling.", "The remaining notes are on the crystal's structure and ground state.", "The gap in r²SCAN is typically 20 to 30% too narrow, by our tests.", "With spin–orbit coupling a gap in r²SCAN is usually too narrow, so it needn't be nearer the real one than the gap without."], "caution": "Some of these results are doubtful; see the notes after them.", "structure": {"cell": {"a": 6.788, "b": 6.835, "c": 4.923, "beta": 131.02}, "sites": [["Li", "2a", 0, 0, 0], ["Li", "4b", -0.0035, 0.2794, 0.5349], ["Os", "2a", 0.5377, 0, 0.0823], ["H", "2a", 0.3581, 0, 0.2096], ["H", "2a", 0.6983, 0, 0.9285], ["H", "2a", 0.8355, 0, 0.4961], ["H", "4b", 0.108, 0.2669, 0.2089], ["H", "4b", 0.3162, 0.1377, 0.7325]], "relaxed_in": "r²SCAN", "starting_structure": "a calculated one from the Alexandria database"}, "values": {"has_imaginary_modes": true, "most_imaginary_frequency_cm-1": -160, "most_imaginary_at": "q = (1, 0, 1/2)", "highest_frequency_cm-1": 2183, "optical_frequencies_at_gamma_cm-1": [-99, 162, 198, 229, 239, 267, 286, 314, 315, 332, 381, 484, 535, 602, 701, 751, 761, 800, 854, 886, 901, 1005, 1045, 1765, 1901, 1941, 2049, 2089, 2128, 2182], "highest_longitudinal_frequency_at_gamma_cm-1": 2183, "frequencies_at_zone_boundary_cm-1": {"q = (1, 0, 1/2)": [-160, 85, 105, 106, 156, 200, 209, 254, 276, 280, 291, 356, 397, 455, 458, 541, 618, 710, 758, 759, 787, 870, 886, 887, 1006, 1044, 1785, 1920, 1938, 2046, 2105, 2130, 2182], "q = (0, 0, 1/2)": [-147, 74, 86, 117, 142, 163, 202, 219, 271, 278, 331, 352, 359, 408, 495, 537, 609, 741, 743, 767, 789, 874, 882, 900, 1004, 1042, 1788, 1941, 1981, 2078, 2102, 2110, 2162], "q = (1, 0, 0) ≡ (0, 1, 0)": [-31, 75, 102, 151, 162, 177, 188, 204, 262, 287, 317, 344, 360, 471, 502, 521, 604, 742, 742, 771, 804, 856, 877, 884, 1005, 1043, 1763, 1922, 1982, 2088, 2104, 2111, 2163], "q = (1/2, 1/2, 0)": [-17, 65, 102, 127, 144, 170, 192, 224, 248, 288, 316, 337, 388, 428, 502, 545, 614, 728, 742, 768, 806, 849, 882, 893, 1007, 1042, 1769, 1922, 1984, 2068, 2090, 2121, 2174], "q = (1/2, 1/2, 1/2)": [27, 36, 74, 109, 144, 164, 204, 222, 264, 293, 306, 341, 396, 448, 492, 534, 604, 724, 746, 760, 797, 867, 875, 897, 1007, 1043, 1790, 1905, 1984, 2068, 2097, 2120, 2175]}, "dispersion_cm-1": {"(ζ, 0, 0)": {"ζ = 0": [-99, 0, 0, 0, 190, 198, 236, 267, 286, 313, 315, 331, 346, 381, 490, 537, 602, 701, 761, 767, 803, 857, 887, 901, 1005, 1045, 1784, 1941, 1945, 2051, 2090, 2128, 2183], "ζ = 1/2": [-139, 51, 85, 102, 162, 195, 199, 242, 267, 284, 310, 318, 404, 418, 498, 543, 613, 729, 749, 764, 807, 850, 884, 893, 1005, 1043, 1782, 1940, 1959, 2071, 2090, 2122, 2174], "ζ = 1": [-31, 75, 102, 151, 162, 177, 188, 204, 262, 287, 317, 344, 360, 471, 502, 521, 604, 742, 742, 771, 804, 856, 877, 884, 1005, 1043, 1763, 1922, 1982, 2088, 2104, 2111, 2163]}, "(0, ζ, 0)": {"ζ = 0": [0, 0, 0, 38, 162, 213, 229, 239, 285, 308, 314, 332, 374, 399, 484, 535, 602, 716, 751, 765, 800, 854, 886, 901, 1005, 1045, 1765, 1901, 2003, 2049, 2089, 2128, 2182], "ζ = 1/2": [53, 69, 72, 142, 175, 192, 209, 234, 245, 302, 311, 334, 362, 434, 490, 531, 603, 730, 749, 766, 802, 855, 880, 894, 1007, 1043, 1763, 1911, 1994, 2069, 2092, 2123, 2174], "ζ = 1": [-31, 75, 102, 151, 162, 177, 188, 204, 262, 287, 317, 344, 360, 471, 502, 521, 604, 742, 742, 771, 804, 856, 877, 884, 1005, 1043, 1763, 1922, 1982, 2088, 2104, 2111, 2163]}, "(0, 0, ζ)": {"ζ = 0": [-99, 0, 0, 0, 198, 221, 236, 267, 286, 307, 315, 318, 352, 381, 485, 538, 602, 701, 761, 768, 803, 857, 886, 901, 1005, 1045, 1772, 1941, 1947, 2056, 2089, 2128, 2183], "ζ = 1/4": [-129, 55, 60, 81, 174, 184, 236, 238, 282, 283, 331, 336, 352, 397, 489, 539, 605, 728, 753, 760, 797, 864, 886, 901, 1005, 1044, 1780, 1945, 1960, 2068, 2093, 2120, 2174], "ζ = 1/2": [-147, 74, 86, 117, 142, 163, 202, 219, 271, 278, 331, 352, 359, 408, 495, 537, 609, 741, 743, 767, 789, 874, 882, 900, 1004, 1042, 1788, 1941, 1981, 2078, 2102, 2110, 2162]}}, "density_of_states": {"bin_width_cm-1": 200, "percent_of_modes": [16, 20, 10, 14, 10, 6, 0, 0, 3, 6, 12], "percent_imaginary": 2.5}, "mean_frequency_cm-1": null, "zero_point_energy_meV_per_atom": null, "vibrational_entropy_J_per_K_mol_atoms": null, "isochoric_heat_capacity_J_per_K_mol_atoms": null}, "ground_state": {"method": "r²SCAN", "program": "our DFT code", "energy_above_hull_meV_per_atom": 40, "magnetic_order": "none"}, "notes_on_the_results": {"notes": ["There are imaginary modes at 13 of the 16 wavevectors that were calculated. The lowest calculated mode is 160i cm⁻¹ at q = (1, 0, 1/2). It has 54% of its kinetic energy on Li and 41% on H. H moves furthest. So the crystal would distort at 0 K, unless zero-point motion prevents it. Heat can make such a structure stable, which harmonic phonons can't show.", "The sums over the modes don't count as values, since they need every mode to be real. With every imaginary mode, which is 2.5% of all, taken as a real one of the same size, the sums over the zone give a mean frequency of 806 cm⁻¹, a zero-point energy of 150.0 meV per atom, and at 298 K an entropy of 13.7 and a heat capacity of 12.8 J/(K·mol of atoms). The lowest gap in the spectrum runs from 502 to 521 cm⁻¹.", "The remaining notes are on the crystal's structure and ground state.", "The crystal lies 40 meV per atom above another structure of this formula, one built by analogy with a form of Na₃OsH₇, in space group P4_2/mnm."]}, "run_times": {"this_property": ["Our DFT code, r²SCAN single point, 162 runs: from 6 s (11 atoms, 128 k-points) to 20 s (22 atoms, 64 k-points) on 4 vCPUs (Intel Xeon), summing to 36 min.", "Our DFT code, r²SCAN single point, 214 runs (44 atoms, 32 k-points): 4 to 23 s each on 16 vCPUs, summing to 36 min.", "Our DFT code, r²SCAN DFPT permittivity and Born charges with their ground state (11 atoms, 5×5×5 k-mesh, further k-points of its own for the field's response): 8 s on 16 vCPUs (Intel Xeon).", "phonopy, phonon spectrum and thermal properties from given force constants (11 atoms): 4 s on 4 vCPUs (AMD EPYC).", "phonopy, phonon density of states from given force constants (11 atoms): 3 s on 4 vCPUs (AMD EPYC).", "phonopy, phonon dispersion from given force constants (11 atoms): 1 s on 4 vCPUs (AMD EPYC).", "Together these used 12 vCPU-hours."]}}